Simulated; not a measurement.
{"formula": "K3CuZn2F9", "space_group": "C2/m", "property": "altermagnetism and spin splitting", "method": {"name": "r²SCAN+U (U = 3 eV on Cu)", "program": "dft", "known_error": "Its classing of a given order agreed with a second analysis for all 137 antiferromagnets in our tests, so it is as sure as the calculated order and structure."}, "notes": ["In the calculated order, spins are opposed in all of the Cu–Cu pairs at 5.70 Å and in none at 5.75 Å. The real crystal's pattern can be another.", "The remaining notes are on the crystal's structure and ground state.", "In our tests on five chlorides and bromides, the gap in r²SCAN with a U was up to 1.5 eV too narrow. We have tested no fluoride, whose gap may be several eV too narrow.", "r²SCAN+U can choose the wrong magnetic order, or give one to a crystal that really has none.", "With a U, an order of the d orbitals can distort a crystal far more than it really does."], "values": {"is_altermagnet": false, "largest_spin_moment_within_a_sphere_μB": 0.81}, "structure": {"cell": {"a": 9.839, "b": 5.754, "c": 7.002, "beta": 91.27}, "sites": [["K", "2a", 0, 0, 0], ["K", "4i", 0.3361, 0, 0.3338], ["Cu", "2c", 0, 0, 0.5], ["Zn", "4i", 0.3312, 0, 0.8332], ["F", "2b", 0, 0.5, 0], ["F", "4e", 0.25, 0.25, 0], ["F", "4i", 0.1539, 0, 0.6689], ["F", "8j", 0.0914, 0.254, 0.3346]], "relaxed_in": "r²SCAN+U (U = 3 eV on Cu)", "starting_structure": "a calculated one from the Alexandria database"}, "ground_state": {"method": "r²SCAN+U", "program": "dft", "energy_above_hull_meV_per_atom": 7, "magnetic_order": "antiferromagnetic"}, "notes_on_the_results": {"notes": ["It isn't an altermagnet, since a translation takes one spin's atoms to the other's, which makes the two spins' bands the same at every k-point. None of the orders that were searched is one.", "The remaining notes are on the crystal's structure and ground state.", "The crystal's relaxation began in space group P-3m1 with 15 atoms in the primitive cell, and didn't keep that symmetry."]}}